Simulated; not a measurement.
{"formula": "Na4BiNp3S8", "space_group": "R-3m", "property": "refractive index and optical absorption", "method": {"name": "r²SCAN by independent particles, moved to HSE06's gap, without excitons, local fields, phonons or spin–orbit coupling", "program": "dft", "known_error": "In our test on PbTe, whose gap spin–orbit coupling nearly closes, this method falsely made it a solar cell of 28% efficiency."}, "notes": ["In a magnet one shift for all transitions is crude, and those within an ion's own shell, which colour many such crystals, are missing. With Bi and Np, spin–orbit coupling could lower the edge by anything from almost nothing to about 1.2 eV, and no value from this spectrum is corrected for that. If p, d or f levels of Bi and Np form a band edge, spin–orbit coupling mixes them, which can brighten a weak or forbidden transition, though not one that parity forbids, and can shrink the spread between polarisations. r²SCAN misplaces the f levels of Np, so the transitions from or to them are unreliable.", "Spin–orbit coupling, which is left out, splits a partly filled f shell, and may change the gap and this spectrum markedly.", "The onsets share the error of HSE06's gap. We have no test on such magnets, and in our tests on four magnetic dioxides of actinides HSE06 missed the measured gap by 0.3 eV on average.", "The remaining notes are on the crystal's structure and ground state.", "A partly filled 5f shell has several states in r²SCAN, and a calculation can end in one that is up to 0.1 eV per atom above the lowest, with another gap and another ranking of the magnetic orders.", "The ground state's moments on neptunium are the spins alone, without the orbital moments that spin–orbit coupling brings. The real moments on neptunium, and their order, may be quite different, or they may vanish.", "r²SCAN puts the filled 5f levels of neptunium too high and the empty ones too low, so the real gap may be much wider than r²SCAN's.", "The ground state's two gaps alone don't show whether spin–orbit coupling has inverted the bands.", "With spin–orbit coupling a gap in r²SCAN is usually too narrow, unless the bands are inverted, so it needn't be nearer the real one than the gap without.", "r²SCAN can choose the wrong magnetic order, or give one to a crystal that really has none."], "caution": "Some of these results are doubtful; see the notes after them.", "values": {"refractive_index_at_long_wavelengths": 2.54, "electronic_permittivity": 6.45, "refractive_index_at_589_nm": 2.64, "refractive_index_at_589_nm_by_polarisation": {"across c": 2.74, "along c": 2.52}, "birefringence_at_long_wavelengths": 0.373, "birefringence_at_589_nm": 0.223, "abbe_number": null, "onset_of_direct_absorption_at_1_per_μm_eV": 1.68, "onset_above_band_gap_eV": 0.02, "onset_of_direct_absorption_at_10_per_μm_eV": 1.88, "direct_absorption_at_589_nm_per_μm": 15, "efficiency_of_an_ideal_solar_cell_0.5_μm_thick_by_direct_absorption_percent": 28.9}, "structure": {"cell": {"a": 8.183, "c": 19.946}, "sites": [["Na", "3a", 0, 0, 0], ["Na", "9e", 0.5, 0, 0], ["Bi", "3b", 0, 0, 0.5], ["Np", "9d", 0.5, 0, 0.5], ["S", "6c", 0, 0, 0.2443], ["S", "18h", 0.1659, 0.8341, 0.0882]], "relaxed_in": "r²SCAN", "starting_structure": "a calculated one from the Alexandria database"}, "ground_state": {"method": "r²SCAN", "program": "dft", "energy_above_hull_meV_per_atom": 4, "magnetic_order": "ferromagnetic", "kind_of_order_is_decided_in_this_method": false}, "notes_on_the_results": {"notes": ["Spin–orbit coupling takes much of r²SCAN's gap, so this spectrum, which lacks it, may be far from the real one.", "Every transition is moved up by 0.80 eV, which makes the least direct gap 1.65 eV, as in HSE06. That is also its band gap. The calculated cell is nearly 4 copies of a smaller one, whose bands it folds together, so the least direct gap here may be an indirect gap of that smaller cell.", "The transition across r²SCAN's least direct gap, at Γ in this cell's folded zone, is weak: its Kane energy 2|p|²/m is 0.29 eV, as a mean over polarisations (0.44 across c and 0.00 along c). Several states lie at each end, and the Kane energy is summed over those at one end. The first transition at that point whose mean Kane energy is 1 eV or more lies 0.19 eV higher.", "Some polarisation reaches 1 per μm at 1.67 eV, and at 2.07 eV all of them do, a spread of 0.40 eV. By axis, it is first reached at 1.67 eV across c and 2.07 eV along c.", "Up to 9 eV, the mean ε₂, smoothed by 0.1 eV, has peaks of 4.1 at 2.0 eV, 1.5 at 3.5 eV and 11 at 5.1 eV.", "Light of 589 nm lies above the direct gap, so the index there is the real part of a complex one, which we haven't tested and which can change fast with the wavelength. The mean index doesn't rise from 656 nm to 486, where it is 3.26 and 2.39, so it has no Abbe number.", "Sunlight (AM1.5G) offers 23.9 mA/cm² above the band gap of 1.65 eV, of which a film 500 nm thick on a mirror, with no reflection at its front, absorbs 23.2. With only the radiative loss of a perfect absorber with that gap, a film's efficiency would be 28.9%.", "The remaining notes are on the crystal's structure and ground state.", "The magnetic order is undecided, since the lowest states are too close to rank with confidence.", "The gap depends on the order: in r²SCAN and on the same k-points, another state, with opposed spins and no net moment, has a gap that is 0.15 eV wider."]}, "run_times": {"this_property": ["HSE06 single point with band energies, 2 runs (16 atoms, 3×3×3 k-mesh, bands at 3 k-points, spin-polarised): 5.4 to 11 min each on 16 vCPUs (Intel Xeon).", "PBEsol+U single point, 2 runs (16 atoms, 9 k-points, spin-polarised): 21 s to 2.6 min each on 4 vCPUs (Intel Xeon).", "PBEsol+U search for the lowest filling of the orbitals (16 atoms, 9 k-points, spin-polarised, light settings): 4.2 min on 4 vCPUs (Intel Xeon).", "r²SCAN single point with independent-particle optics, 2 runs (16 atoms, 128 k-points, spin-polarised): 90 s (1 k-point for the optics, 60 empty bands) and 16 min (107 empty bands, k·p interpolation between the k-points) on 16 vCPUs (Intel Xeon).", "Together these used 9.5 vCPU-hours."]}}